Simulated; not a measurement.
{"formula": "V4W", "space_group": "R-3m", "property": "Bader charges", "method": {"name": "r²SCAN, with Bader's analysis of the density", "program": "our DFT code", "known_error": "In our tests on over 100 crystals, our DFT code's and VASP's mean charges of an element differed by 0.01 e in the median, and by about 0.3 e at most, in perchlorates, where our DFT code's match a calculation with all the electrons."}, "notes": ["A Bader charge is not an oxidation state: in a salt it's usually smaller, and in an alloy it also counts how the atoms share the space.", "Our own script averages the atoms' charges, and gives any maximum of the density on a bond between two like atoms of a non-metal or metalloid to those atoms.", "Electrons between the atoms, as in an electride, count as an atom's unless the density has a maximum there.", "The values leave out spin–orbit coupling."], "caution": "The crystal's structure or ground state is in some doubt; see the notes after the results.", "values": {"mean_charges_e": {"V": 0.37, "W": -1.48}, "mean_basin_volumes_Å3": {"V": 11.9, "W": 21.3}}, "structure": {"cell": {"a": 4.264, "c": 13.153}, "sites": [["V", "6c", 0, 0, 0.1976], ["V", "6c", 0, 0, 0.401], ["W", "3a", 0, 0, 0]], "relaxed_in": "r²SCAN", "starting_structure": "a calculated one from the Alexandria database"}, "ground_state": {"method": "r²SCAN", "program": "our DFT code", "energy_above_hull_meV_per_atom": 3, "magnetic_order": "antiferromagnetic", "kind_of_order_is_decided_in_this_method": false}, "notes_on_the_results": {"notes": ["The remaining notes are on the crystal's structure and ground state.", "The magnetic order is undecided, since the lowest states are too close to rank with confidence. DFT often gives a metal weak moments that the real one lacks, so this one's may not be real."]}, "run_times": {"this_property": ["Our DFT code, r²SCAN single point with Bader charges (10 atoms, 800 k-points, spin-polarised): 30 s on 16 vCPUs (AMD EPYC)."]}}